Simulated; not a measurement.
{"material": "amorphous SiO₂/largely crystalline HfO₂ with an oxide layer of 50% In and 50% La, at 10.9×10¹⁴ cations/cm²", "family": "thinner and thicker dipole layers between amorphous silica and largely crystalline hafnia", "design": {"dopant": "In", "codopant": "La", "share": 50, "cations": 12}, "added_cations_1e14_per_cm2": {"In": 5.44, "La": 5.44}, "method": "Learned potentials made this structure. NEP89 quenched the two films, and PET-MAD relaxed them, and then, with every mass set to 25 u, melted the middle of the stack at 5000 K, held it at 3200 K for 4.5 ps, cooled it to 1400 K in 9 ps and then to 100 K, and relaxed it. r²SCAN at 500 eV (PAW, Γ point, dipole correction) then relaxed it for up to 12 steps, towards 0.12 eV/Å. Atoms tagged 0 stayed where the potentials put them, and those tagged 2 moved as one body. The undoped stacks' and crystalline oxides' values were calculated beforehand in the DFT code, with the same PAW files. A threshold shift is the vacuum step of a blank, which is the same stack with a layer of HfO₂, less this stack's. The blank's layer has as many cations as this one. What HSE06 adds to the blank is taken from a blank with eight. No cell was tested for whether bonds still join the silica to the hafnia.", "check_against_measurements": "At this dose the method failed its check. With La, Al and Y, mean shifts from the blank were 0.37 V off, where predicting no shift gives 0.29, though the three came out in the measured order. From the stack with no layer, which wasn't the check's zero, they were 0.20 V off. The measured values were interpolated or scaled from other doses, and the other elements and quantities are unchecked at this one. No measured shift was compared for In. Measured with La alone, in other stacks: −55 mV for each 10¹⁴/cm² (Suarez-Segovia et al., IEEE Electron Device Letters), and −0.35 V from a cap of unknown dose (Sato et al., VLSI Symposium 2008).", "limits": "There is no silicon channel, gate metal or fixed charge, and the layer was put at the interface by hand. The potentials have no explicit long-range electrostatics. PET-MAD's energies favour large dipoles more than r²SCAN's do, so it probably exaggerates differences between layers. The slab's free faces can set its gap. The melt's height is fixed by an assumed volume for each oxide, which the added thickness mostly repeats.", "note": "This is one small glass. Its step scatters from glass to glass by 0.6 to 1.2 V, depending on the layer, so only the mean of many is a prediction. A state's shares are as the DFT code divides it among the atoms, and another division would give other shares.", "zero_of_the_shifts": "The blank only adds HfO₂ to HfO₂, which should shift nothing, yet its vacuum step lies 0.41 ± 0.05 V from that of the stack with no layer, for an unknown cause. So the zero of these shifts is unsure by about that much, and those from the blank were mostly more negative than the measured ones.", "threshold_shift_of_all_cells_V": {"mean": -0.712, "standard_error": 0.066, "cells": 126, "mean_from_the_stack_with_no_layer": -0.309}, "r2SCAN": {"vacuum_step_hafnia_less_silica_eV": 0.033, "slab_gap_eV": 2.914, "highest_filled_state_shares": {"Si": 0.0, "O": 0.95, "Hf": 0.05, "In": 0.0, "La": 0.0}, "lowest_empty_state_shares": {"Si": 0.05, "O": 0.56, "Hf": 0.0, "In": 0.35, "La": 0.04}, "threshold_shift_V": -1.657, "largest_force_left_eV_per_angstrom": 0.124, "dopants": {"In": {"effective_coordination_number": 5.01, "oxygen_bond_angstrom": 2.139, "share_of_its_oxygens_on_Si": 0.46, "share_of_its_oxygens_on_Hf": 0.25}, "La": {"effective_coordination_number": 5.53, "oxygen_bond_angstrom": 2.434, "share_of_its_oxygens_on_Si": 0.19, "share_of_its_oxygens_on_Hf": 0.58}}, "Si_O_Si_bridges": 43, "oxygens_on_one_Si": 10, "O_O_bonds": 0}, "structure_from_the_learned_potentials": {"cell_angstrom": [10.5, 10.5, 31.0], "elements": "Si Si O O O O Si Si O Si Si Si O O Si O O O O O Si Si Si O Si Si O O Si Si O Si O O O O O Si Si O O O O O O O O O O O Si O Si O O O Si O O O Si O O O O O O O O Si Si O O O O O Hf Hf Hf O O O Hf O O O O O Hf O Hf O Hf O O O O Hf O O Hf O Hf Hf Hf O O Hf Hf O Hf O O O O O Hf O O O O O Hf Hf Hf O Hf O Hf O O O O O O Hf O O O O O Hf O Hf In O La O La O O O In O O In O O O O O In O O In O O La La La O La O In", "tags": "111011101000100000101010100111110001000011100110010010100101111001100101112111111212122221212121122212221112112222121112212121122211112222221121111111111111111111111111111111", "positions_angstrom": [[1.933, 9.498, 12.732], [8.201, 0.997, 9.483], [1.852, 5.666, 9.755], [2.651, 1.291, 7.452], [5.824, 9.969, 12.025], [8.628, 0.373, 13.369], [5.945, 8.476, 11.507], [8.625, 1.405, 6.342], [0.399, 10.021, 12.584], [2.862, 2.906, 7.382], [1.826, 6.92, 8.735], [10.411, 3.842, 6.292], [4.986, 4.696, 13.451], [6.499, 3.457, 7.616], [7.624, 4.631, 7.66], [4.256, 3.054, 6.461], [7.015, 5.874, 6.836], [8.949, 10.359, 5.92], [6.314, 7.514, 12.823], [7.37, 8.236, 5.794], [9.745, 0.613, 12.213], [3.783, 0.12, 7.489], [2.521, 4.27, 10.184], [3.461, 9.398, 6.458], [7.452, 7.253, 13.984], [7.291, 8.768, 9.0], [8.755, 1.414, 7.985], [8.59, 0.165, 16.202], [9.053, 4.759, 13.144], [7.596, 3.96, 10.489], [8.27, 8.572, 14.538], [4.913, 3.862, 12.061], [2.096, 7.242, 5.589], [6.136, 8.044, 8.11], [7.091, 1.838, 5.856], [3.674, 4.547, 11.272], [9.135, 4.276, 7.205], [0.604, 6.722, 6.076], [6.324, 7.329, 6.646], [3.176, 3.6, 8.841], [2.002, 2.873, 13.768], [10.306, 2.096, 12.458], [7.725, 2.391, 10.134], [7.843, 4.937, 9.223], [9.776, 2.42, 5.71], [7.188, 8.134, 10.49], [1.898, 8.232, 9.689], [1.421, 3.504, 6.875], [3.222, 7.095, 7.912], [8.598, 4.476, 11.632], [3.409, 7.758, 6.434], [8.639, 8.682, 8.041], [8.044, 10.212, 14.727], [4.869, 7.239, 5.925], [4.502, 8.081, 10.778], [10.0, 7.893, 5.811], [8.78, 8.806, 6.392], [2.757, 9.905, 11.395], [7.026, 10.352, 9.248], [6.114, 4.103, 11.054], [0.958, 3.23, 12.608], [4.682, 2.342, 12.625], [1.459, 3.395, 11.05], [5.224, 0.85, 7.265], [3.758, 9.966, 8.95], [0.18, 4.608, 13.124], [1.816, 7.904, 13.07], [0.204, 5.249, 5.456], [0.657, 6.54, 7.694], [3.273, 9.01, 10.151], [5.748, 2.313, 6.744], [9.22, 0.417, 10.665], [8.855, 2.693, 21.455], [3.093, 0.771, 19.88], [7.836, 2.574, 25.539], [0.509, 8.694, 15.972], [9.679, 0.889, 17.96], [4.758, 4.317, 21.471], [4.334, 7.952, 21.543], [0.486, 1.358, 19.584], [5.901, 0.918, 19.778], [2.587, 6.079, 25.533], [7.121, 6.13, 20.033], [10.278, 2.577, 25.482], [1.589, 6.242, 15.406], [7.838, 6.073, 25.534], [2.58, 9.578, 25.536], [10.232, 7.83, 23.525], [8.983, 7.826, 25.112], [2.634, 9.562, 17.87], [6.396, 9.574, 24.012], [0.915, 2.592, 21.82], [8.984, 0.823, 25.114], [9.419, 5.526, 16.63], [7.509, 4.321, 23.722], [3.593, 2.605, 21.546], [5.541, 7.833, 19.919], [3.73, 0.825, 25.112], [4.982, 0.824, 23.527], [7.511, 0.822, 23.726], [2.221, 2.62, 19.9], [4.983, 7.823, 23.525], [3.73, 7.827, 25.109], [3.733, 4.326, 25.113], [10.085, 0.972, 21.44], [2.69, 2.765, 17.902], [0.913, 6.593, 18.376], [1.147, 6.079, 24.006], [7.002, 9.463, 20.016], [3.486, 9.707, 21.797], [6.396, 6.073, 24.011], [7.51, 7.825, 23.724], [4.982, 4.324, 23.529], [10.234, 0.825, 23.526], [3.58, 6.47, 18.227], [10.279, 6.078, 25.479], [2.12, 6.011, 20.046], [6.618, 9.36, 17.985], [0.932, 5.886, 21.733], [2.26, 7.83, 23.718], [2.262, 0.828, 23.72], [8.212, 7.855, 19.863], [6.396, 2.571, 24.012], [7.315, 2.413, 20.234], [1.144, 9.579, 24.006], [8.741, 5.093, 20.248], [4.578, 0.833, 21.432], [10.274, 9.579, 25.481], [1.147, 2.578, 24.008], [2.585, 2.578, 25.538], [6.234, 3.31, 16.49], [2.562, 7.968, 20.26], [6.225, 5.955, 21.84], [6.108, 2.509, 21.913], [5.021, 9.574, 25.479], [8.984, 4.323, 25.109], [5.027, 2.574, 25.486], [5.029, 6.078, 25.485], [7.832, 9.574, 25.544], [2.261, 4.327, 23.722], [3.629, 6.059, 21.611], [10.203, 4.326, 21.344], [10.233, 4.324, 23.523], [1.783, 9.744, 19.821], [3.928, 3.188, 14.575], [6.46, 0.016, 14.818], [6.21, 1.035, 16.987], [6.667, 6.108, 17.994], [0.954, 4.361, 16.853], [6.082, 9.582, 21.822], [3.496, 4.716, 15.825], [6.689, 6.49, 15.15], [7.58, 4.787, 16.081], [0.849, 4.219, 19.631], [8.456, 0.349, 20.371], [2.211, 7.666, 17.024], [10.483, 9.595, 18.57], [0.31, 1.898, 16.762], [6.124, 4.11, 19.87], [8.283, 3.984, 14.272], [3.394, 4.372, 19.874], [5.282, 7.73, 17.706], [4.135, 8.001, 15.979], [8.082, 2.063, 18.343], [0.223, 7.399, 14.381], [2.811, 10.198, 13.911], [8.868, 6.45, 13.456], [4.601, 4.377, 17.829], [9.41, 7.638, 17.754], [3.784, 6.561, 14.286], [4.252, 1.355, 15.446], [2.143, 0.499, 16.199], [0.753, 9.872, 21.61], [4.816, 0.41, 13.509]]}, "structure_after_r2SCAN": {"cell_angstrom": [10.5, 10.5, 31.0], "elements": "Si Si O O O O Si Si O Si Si Si O O Si O O O O O Si Si Si O Si Si O O Si Si O Si O O O O O Si Si O O O O O O O O O O O Si O Si O O O Si O O O Si O O O O O O O O Si Si O O O O O Hf Hf Hf O O O Hf O O O O O Hf O Hf O Hf O O O O Hf O O Hf O Hf Hf Hf O O Hf Hf O Hf O O O O O Hf O O O O O Hf Hf Hf O Hf O Hf O O O O O O Hf O O O O O Hf O Hf In O La O La O O O In O O In O O O O O In O O In O O La La La O La O In", "tags": "111011101000100000101010100111110001000011100110010010100101111001100101112111111212122221212121122212221112112222121112212121122211112222221121111111111111111111111111111111", "positions_angstrom": [[1.781, 9.589, 12.561], [8.144, 1.034, 9.465], [1.84, 5.677, 9.75], [2.651, 1.291, 7.452], [5.638, 10.045, 11.881], [8.446, 0.508, 13.264], [5.803, 8.535, 11.437], [8.625, 1.405, 6.342], [0.196, 10.0, 12.528], [2.862, 2.906, 7.382], [1.826, 6.92, 8.735], [10.411, 3.842, 6.292], [4.952, 4.857, 13.398], [6.499, 3.457, 7.616], [7.624, 4.631, 7.66], [4.256, 3.054, 6.461], [7.015, 5.874, 6.836], [8.949, 10.359, 5.92], [6.148, 7.582, 12.73], [7.37, 8.236, 5.794], [9.626, 0.681, 12.174], [3.783, 0.12, 7.489], [2.502, 4.278, 10.178], [3.461, 9.398, 6.458], [7.32, 7.302, 13.828], [7.291, 8.768, 9.0], [8.755, 1.414, 7.985], [8.341, 0.208, 16.064], [9.001, 4.796, 13.115], [7.556, 3.97, 10.485], [8.173, 8.659, 14.304], [4.905, 3.974, 12.05], [2.096, 7.242, 5.589], [6.136, 8.044, 8.11], [7.091, 1.838, 5.856], [3.642, 4.61, 11.25], [9.135, 4.276, 7.205], [0.604, 6.722, 6.076], [6.324, 7.329, 6.646], [3.176, 3.6, 8.841], [2.009, 2.865, 13.707], [10.296, 2.094, 12.455], [7.58, 2.406, 10.083], [7.843, 4.937, 9.223], [9.776, 2.42, 5.71], [7.096, 8.156, 10.48], [1.811, 8.268, 9.617], [1.421, 3.504, 6.875], [3.222, 7.095, 7.912], [8.614, 4.371, 11.611], [3.409, 7.758, 6.434], [8.639, 8.682, 8.041], [7.831, 10.286, 14.579], [4.869, 7.239, 5.925], [4.339, 8.094, 10.769], [10.0, 7.893, 5.811], [8.78, 8.806, 6.392], [2.563, 10.057, 11.225], [7.026, 10.352, 9.248], [6.098, 4.256, 11.038], [0.932, 3.242, 12.595], [4.72, 2.456, 12.597], [1.425, 3.417, 11.03], [5.224, 0.85, 7.265], [3.758, 9.966, 8.95], [0.131, 4.604, 13.124], [1.664, 7.981, 12.756], [0.204, 5.249, 5.456], [0.657, 6.54, 7.694], [3.162, 9.055, 10.116], [5.748, 2.313, 6.744], [9.189, 0.498, 10.612], [8.464, 2.845, 21.174], [2.805, 1.13, 19.48], [7.411, 2.873, 25.173], [0.358, 9.127, 15.562], [9.334, 1.142, 17.731], [4.28, 4.626, 21.142], [3.934, 8.209, 21.18], [0.167, 1.621, 19.271], [5.651, 1.228, 19.412], [2.162, 6.377, 25.166], [6.689, 6.378, 19.686], [9.853, 2.876, 25.116], [1.128, 6.521, 15.152], [7.413, 6.371, 25.168], [2.155, 9.876, 25.17], [9.807, 8.128, 23.159], [8.558, 8.125, 24.745], [2.465, 9.793, 17.578], [5.971, 9.872, 23.645], [0.507, 2.883, 21.461], [8.559, 1.122, 24.748], [9.009, 5.711, 16.639], [7.084, 4.619, 23.356], [3.192, 2.885, 21.223], [5.174, 8.108, 19.584], [3.305, 1.124, 24.746], [4.557, 1.123, 23.161], [7.086, 1.12, 23.36], [1.819, 2.915, 19.586], [4.558, 8.122, 23.159], [3.305, 8.126, 24.743], [3.308, 4.625, 24.747], [9.722, 1.197, 21.08], [2.274, 3.086, 17.581], [0.519, 6.961, 18.072], [0.722, 6.378, 23.64], [6.694, 9.714, 19.703], [3.154, 10.022, 21.331], [5.971, 6.372, 23.644], [7.085, 8.124, 23.358], [4.557, 4.623, 23.162], [9.809, 1.124, 23.16], [3.173, 6.75, 17.924], [9.854, 6.377, 25.113], [1.636, 6.318, 19.726], [6.298, 9.546, 17.69], [0.409, 6.169, 21.355], [1.835, 8.128, 23.351], [1.836, 1.127, 23.354], [7.862, 8.029, 19.54], [5.97, 2.87, 23.646], [6.97, 2.901, 19.882], [0.719, 9.877, 23.64], [8.099, 5.01, 19.935], [4.262, 1.155, 21.035], [9.849, 9.877, 25.115], [0.722, 2.876, 23.642], [2.16, 2.876, 25.171], [5.708, 3.535, 16.088], [2.18, 8.236, 19.952], [5.766, 6.27, 21.478], [5.725, 2.829, 21.536], [4.596, 9.872, 25.113], [8.558, 4.621, 24.743], [4.602, 2.872, 25.119], [4.604, 6.376, 25.119], [7.407, 9.873, 25.178], [1.836, 4.626, 23.356], [3.155, 6.351, 21.31], [9.758, 4.542, 20.995], [9.808, 4.622, 23.157], [1.533, 10.049, 19.494], [3.983, 3.333, 14.59], [6.249, 0.028, 14.65], [5.903, 1.195, 16.813], [6.192, 6.308, 17.709], [0.537, 4.562, 16.508], [5.755, 9.899, 21.468], [3.062, 4.921, 15.497], [6.599, 6.643, 15.053], [7.259, 4.891, 15.999], [0.367, 4.487, 19.281], [8.246, 0.511, 19.826], [1.868, 7.952, 16.69], [10.285, 9.865, 18.207], [-0.079, 2.138, 16.473], [5.583, 4.411, 19.519], [8.247, 4.079, 14.294], [2.9, 4.686, 19.574], [4.878, 7.995, 17.393], [3.828, 8.105, 15.602], [7.734, 2.429, 17.991], [-0.038, 7.79, 14.046], [2.638, 10.282, 13.729], [8.717, 6.494, 13.262], [4.124, 4.683, 17.555], [9.058, 7.961, 17.415], [3.422, 6.638, 13.985], [4.038, 1.398, 15.312], [1.776, 0.75, 15.898], [0.437, 10.149, 21.28], [4.621, 0.493, 13.383]]}, "run_times": ["melt and quench of 2 cells with the learned potential PET-MAD, 64 runs (174 atoms): 2,218 to 4,965 s each on 4 vCPUs (AMD EPYC, Intel Xeon).", "r²SCAN relaxation, 128 runs (174 atoms): 149 to 1,180 s each on 16 vCPUs (AMD EPYC, Intel Xeon).", "HSE06 single point, 4 runs (174 atoms): 470 to 795 s each on 16 vCPUs (AMD EPYC, Intel Xeon)."]}